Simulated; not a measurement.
{"step": "Al(C2H5)(acac)* → Al(C2H5)* + acac*", "abbreviations": {"acac": "acetylacetonate, C5H7O2"}, "face": "θ-CuAl₂(101)", "about": "Part of a network of reactions for the thermal atomic layer deposition of CuAl2 on itself. The slab was cut from the crystal at rev-vdW-DF2's lattice (a = 6.044, c = 4.870 Å), and is 6.3 Å thick, with its lowest 42% of atoms held and Al and Cu outermost. In rev-vdW-DF2 its surface energy is 20% above that of the lowest face that was tried, (001), at chemical potentials midway between those of the film's equilibria with its two neighbouring solids. In rev-vdW-DF2's tests of this slab with Cl, CO and an adatom, a finer k-mesh than the energies' moved an energy of adsorption by up to 0.03 eV (2.5%), a wider cell (where the site was the same) by 0.01 eV (1.1%), and more held layers by 0.11 eV (10.4%), where the percentages are of those energies' mean size. By rev-vdW-DF2's static energies this ending would take up more Al even at the film's Al-poor limit, so a lone fragment here binds to a face that would probably be partly covered. The film is taken to be this form of the crystal, though it may grow in another, or be amorphous.", "method": "Plane-wave PAW DFT in our DFT code. rev-vdW-DF2 made the structures and vibrations, from starts that learned potentials proposed, and r²SCAN+rVV10, optB88-vdW and RPBE are single points on those structures. optB88-vdW is close kin to rev-vdW-DF2, so their agreement shows little, and RPBE has no dispersion, so it binds large fragments too weakly. A star marks what is adsorbed. Each fragment is alone in its cell on a clean face, where a film that grows is crowded and rough. Energies are electronic, with no zero-point energy unless they say so. The slab is Al64Cu32, with its lowest 40 atoms held, in a cell of 1.88 nm² by 25 Å, with a dipole correction. Its k-mesh is 2×2 shifted for structures and 2×2 shifted for energies, which are extrapolated from a Gaussian smearing of 0.2 eV. Each energy had a search for lower electronic states. rev-vdW-DF2's also tested for a magnet, and the other methods have spin only where it found one. Wavenumbers are with the slab held still, so by the reduced mass the stretch of a bond to one of its atoms is too low, by up to about half where that atom is much the lighter. Reactants and products are each at their lowest found, and apart, from runs that aren't among those timed here. Atoms count as bonded within 1.22 times the sum of their covalent radii plus 0.1 Å, and hollows of different stacking aren't told apart.", "search": "The learned potential PET-MAD began 32 scans, and refined the lowest, which it also tried at 24 other places. Another learned potential climbed from 32 copies of the lowest tops. DFT tried 2 of the lowest paths, and a lower one may exist. Moves between sites and conformers are taken to be faster than the step. One calculator jumped between all these structures, which is the likely cause of any warning on its trajectory's energy.", "known_errors": ["Against 15 barriers of small molecules on Ru, Rh, Ir and NiAl, derived from measurements (three are those of functionals that match molecular beams, one of them RPBE), the mean absolute error was 0.41 eV (46% of the mean size) in rev-vdW-DF2, 0.50 (55%) in r²SCAN+rVV10, 0.35 (39%) in optB88-vdW and 0.16 (18%) in RPBE. On average rev-vdW-DF2 put the 7 from the gas 0.56 eV (77%) too low, the 5 splittings on the surface 0.29 eV (31%) too low and the 3 recombinations 0.28 eV (22%) too high. In rev-vdW-DF2, 29 differences between them of over 0.2 eV (0.87 on average) were 58% off, and 86% had the right sign. So rev-vdW-DF2 missed our pass mark (0.2 eV and 25%, with differences under 50% off and 85% right in sign). RPBE met it. Trends between faces are barely tested. No measured case had a halogen, a precursor or a large ligand, or was on Mo or a silicide.", "In all 26 whole reactions that were checked against tabulated enthalpies (of metal halides, carbonyls and RuO₄), all four methods put the way from the gaseous precursor to the film too far uphill, by a mean 1.6 to 1.9 eV a molecule (47% to 57% of the mean size). Their spread doesn't show this error, and how it's shared among the steps is unknown.", "A random 162 steps were searched again on PET-MAD alone, about three times as hard and from another seed. In rev-vdW-DF2 its top was over 0.1 eV lower (about 14% of a typical barrier) in 24, and that much higher in 11. Only 10 of the lower ones were converged saddles that lead to the products, and those were at most 0.5 eV lower.", "As a test of the program alone, VASP made r²SCAN+rVV10 single points on the same structures for 1099 steps of smaller fragments without spin. Its barriers differed from our DFT code's by a mean 0.004 eV (0.6% of their mean size), and by at most 0.03."], "outcome": "The top is a saddle that was converged on DFT's forces, with a negative curvature along its mode. DFT relaxations from its two sides gave the structures before and after it. Those could stop at 0.05 eV/Å, so either may be a shelf and no true minimum.", "top_above_the_reactants_eV": {"rev-vdW-DF2": 1.33, "r²SCAN+rVV10": 1.3, "optB88-vdW": 1.41, "RPBE": 0.97, "range": "0.44 eV, 35% of their mean size (0.11 eV without RPBE)"}, "reaction_energy_eV": {"rev-vdW-DF2": 0.74, "r²SCAN+rVV10": 0.65, "optB88-vdW": 0.9, "RPBE": 0.2, "range": "0.70 eV, 112% of their mean size (0.25 eV without RPBE)", "signs": "agree"}, "rates": {"about": "By transition-state theory, at kT/h over the highest in free energy of the top and the two sides, with no tunnelling, diffusion or count of equivalent paths. Where two fragments meet, a constant is per site, and is to be multiplied by both coverages. The adsorbate's atoms vibrate harmonically on a rigid slab, with imaginary modes and those under 50 cm⁻¹ raised to that, which understates the entropy of what is loosely bound.", "°C": [200, 300, 400], "forward": {"rev-vdW-DF2_zero_point_change_to_the_top_eV": -0.04, "rev-vdW-DF2_prefactor_over_the_top_at_300_°C_per_s": "3.6e+14", "log10_rate_constant_per_s": {"rev-vdW-DF2": [0.7, 3.2, 5.0], "r²SCAN+rVV10": [1.0, 3.5, 5.2], "optB88-vdW": [-0.2, 2.5, 4.4], "RPBE": [4.6, 6.4, 7.7], "range": [4.8, 3.9, 3.3], "range_without_RPBE": [1.2, 1.0, 0.8]}}, "backward": {"rev-vdW-DF2_zero_point_change_to_the_top_eV": -0.02, "rev-vdW-DF2_prefactor_over_the_top_at_300_°C_per_s": "2.4e+12", "log10_rate_constant_per_s": {"rev-vdW-DF2": [6.4, 7.4, 8.2], "r²SCAN+rVV10": [5.7, 6.9, 7.7], "optB88-vdW": [7.2, 8.1, 8.8], "RPBE": [4.4, 5.8, 6.8], "range": [2.8, 2.3, 2.0], "range_without_RPBE": [1.5, 1.2, 1.1]}}}, "in_rev-vdW-DF2": {"apart": {"Al(C2H5)(acac)*": "Al to 2 Al and 1 Cu; C to 1 Al; O to 1 Al (×2)", "Al(C2H5)*": "Al to 5 Al and 1 Cu", "acac*": "O to 1 Al (×2)"}, "along_the_path": {"before": {"eV_against_the_top_on_the_structures_mesh": -0.59, "parting_Al1–O14_Å": 1.91, "bonded": "Al to 2 Al and 1 Cu; O to 1 Al (×2)"}, "top": {"eV_against_the_top_on_the_structures_mesh": 0.0, "parting_Al1–O14_Å": 2.67, "bonded": "Al to 2 Al and 1 Cu; O to 1 Al (×2)"}, "after": {"eV_against_the_top_on_the_structures_mesh": -0.32, "parting_Al1–O14_Å": 4.91, "bonded": "Al to 5 Al and 1 Cu; O to 1 Al (×2)"}}, "at_the_top": {"bonds_to_the_slab_Å": {"Al1–Cu(s)": [2.36], "Al1–Al(s)": [2.69, 2.93], "O14–Al(s)": [1.85], "O22–Al(s)": [1.81]}, "own_bonds_Å": {"Al1–C2": 1.98, "C2–C5": 1.54, "C9–C13": 1.49, "C13–O14": 1.31, "C13–C15": 1.4, "C15–C17": 1.4, "C17–C18": 1.5, "C17–O22": 1.29}, "bader_charge_e": -0.52, "bader_charges_e": {"Al1": 1.31, "C2": -0.67, "C5": 0.03, "C9": 0.0, "C13": 0.68, "O14": -1.38, "C15": -0.02, "C17": 0.73, "C18": 0.01, "O22": -1.36}, "work_function_eV": {"clean": 4.58, "with_it": 3.79}, "d_band_centre_of_the_bonded_atoms_when_clean_eV": -3.3, "largest_move_of_a_slab_atom_Å": 0.34, "wavenumbers_cm-1": "82i 38 47 58 59 66 93 105 108 126 131 153 162 171 188 215 224 272 312 353 461 482 504 587 592 609 621 800 901 924 931 939 980 993 1003 1011 1012 1162 1185 1212 1255 1330 1342 1347 1364 1390 1392 1405 1413 1426 1440 1450 1457 1520 2851 2914 2914 2922 2954 2960 2979 2980 2993 3045 3049 3107", "structure_Å": "Al1 0.00 0.00 1.48; C2 0.57 0.26 3.35; H3 0.70 -0.74 3.81; H4 -0.29 0.73 3.88; C5 1.84 1.10 3.55; H6 2.10 1.20 4.62; H7 2.70 0.66 3.04; H8 1.72 2.12 3.14; C9 -0.34 -4.29 3.19; H10 0.02 -4.84 4.07; H11 -0.64 -5.02 2.40; H12 -1.25 -3.73 3.46; C13 0.68 -3.37 2.62; O14 0.31 -2.66 1.59; C15 1.96 -3.27 3.18; H16 2.13 -3.86 4.08; C17 3.06 -2.54 2.71; C18 4.38 -2.59 3.40; H19 5.12 -3.04 2.71; H20 4.35 -3.16 4.33; H21 4.73 -1.56 3.61; O22 2.99 -1.83 1.63; Al(s) 1.14 -0.24 -0.95; Cu(s) -1.45 -0.48 -0.32; Al(s) -1.48 2.04 -0.01; Al(s) -0.71 -2.79 0.05; Al(s) 3.55 -1.21 0.03"}}, "notes": ["Whatever has over nine atoms other than H is in a wider cell than the rest. Each energy is taken against its own cell's clean slab."], "run_times": ["a search for a fragment's poses with the learned potential PET-MAD (118 atoms): 1,071 s on 16 vCPUs (AMD EPYC).", "a search for a step's saddles with the learned potential PET-MAD (118 atoms): 1,104 s on 16 vCPUs (Intel Xeon).", "rev-vdW-DF2 search for a saddle and its ends in our DFT code, with the learned potential PET-MAD choosing the steps (118 atoms): 928 s on 16 vCPUs (AMD EPYC).", "rev-vdW-DF2 relaxation of a slab in our DFT code (96 atoms): 142 s on 16 vCPUs (Intel Xeon).", "rev-vdW-DF2 single point on a slab in our DFT code, with a search for lower electronic states, 3 runs (96 to 118 atoms): 40 to 204 s each on 16 vCPUs (AMD EPYC, Intel Xeon).", "r²SCAN+rVV10 single point on a slab in our DFT code, with a search for lower electronic states, 2 runs (96 to 118 atoms): 136 to 149 s each on 16 vCPUs (AMD EPYC, Intel Xeon).", "optB88-vdW single point on a slab in our DFT code, with a search for lower electronic states, 2 runs (96 to 118 atoms): 31 to 49 s each on 16 vCPUs (AMD EPYC).", "RPBE single point on a slab in our DFT code, with a search for lower electronic states, 2 runs (96 to 118 atoms): 27 to 38 s each on 16 vCPUs (AMD EPYC).", "searches for saddles and their ends with a learned potential, and not DFT (118 atoms): 30 s on one shared H100.", "rev-vdW-DF2 force constants of an adsorbate by finite differences in our DFT code, 4 runs (118 atoms): 746 to 1,063 s each on 16 vCPUs (AMD EPYC)."]}